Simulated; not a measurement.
{"formula": "La6MoO12", "space_group": "R-3", "property": "Bader charges", "method": {"name": "r²SCAN, with Bader's analysis of the density", "program": "our DFT code", "known_error": "In our tests on over 100 crystals, our DFT code's and VASP's mean charges of an element differed by 0.01 e in the median, and by about 0.3 e at most, in perchlorates, where our DFT code's match a calculation with all the electrons."}, "notes": ["Sites are numbered by element in the order of the structure's list, and are given only where an element's atoms differ by 0.05 e or more.", "A Bader charge is not an oxidation state: in a salt it's usually smaller, and in an alloy it also counts how the atoms share the space.", "Our own script averages the atoms' charges, and gives any maximum of the density on a bond between two like atoms of a non-metal or metalloid to those atoms.", "The remaining notes are on the crystal's structure and ground state.", "The gap in r²SCAN is typically 20 to 30% too narrow, by our tests."], "structure": {"cell": {"a": 10.295, "c": 9.936}, "sites": [["La", "18f", 0.0481, 0.2565, 0.6487], ["Mo", "3a", 0, 0, 0], ["O", "18f", 0.0374, 0.2276, 0.4045], ["O", "18f", 0.0404, 0.1754, 0.8939]], "relaxed_in": "r²SCAN", "starting_structure": "a calculated one from the Alexandria database"}, "values": {"mean_charges_e": {"La": 2.13, "Mo": 2.87, "O": -1.31}, "charges_of_unlike_sites_e": {"O1": -1.37, "O2": -1.25}, "mean_basin_volumes_Å3": {"La": 18.9, "Mo": 8.8, "O": 15.1}}, "ground_state": {"method": "r²SCAN", "program": "our DFT code", "energy_above_hull_meV_per_atom": 8, "magnetic_order": "none"}, "run_times": {"this_property": ["Our DFT code, r²SCAN single point with Bader charges (19 atoms, 162 k-points): 8 s on 16 vCPUs (AMD EPYC)."]}}